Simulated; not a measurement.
{"formula": "MgSn2F6", "space_group": "P2_1/c", "property": "band gap under pressure", "method": {"name": "r²SCAN, from cells of slightly less and more volume with the shape and atoms relaxed, at 0 K", "program": "dft", "known_error": "In our tests of r²SCAN on nine mostly stiff crystals without moments, the gap's dE/d ln V was on average 1.0 eV from the measured one and its dE/dP 7 meV per GPa, though a soft crystal's error per GPa can be many times that."}, "notes": ["The slopes leave out spin–orbit coupling, which can change them.", "The remaining notes are on the crystal's structure and ground state.", "The gap of a halide in r²SCAN is typically 25 to 35% too narrow, by our tests."], "caution": "Some of these results are doubtful; see the notes after them.", "structure": {"cell": {"a": 5.533, "b": 7.756, "c": 9.393, "beta": 124.01}, "sites": [["Mg", "2a", 0, 0, 0], ["Sn", "4e", 0.2648, 0.1197, 0.7411], ["F", "4e", 0.1799, 0.1169, 0.2239], ["F", "4e", 0.2978, 0.6848, 0.6088], ["F", "4e", 0.2715, 0.1313, 0.9657]], "relaxed_in": "r²SCAN", "starting_structure": "a calculated one from the Alexandria database"}, "values": {"gap_slope_with_pressure_meV_per_GPa": -110, "gap_slope_with_log_volume_eV": 0.99, "least_direct_gap_slope_with_log_volume_eV": 0.26, "hydrostatic_bulk_modulus_GPa": 9.0}, "ground_state": {"method": "r²SCAN", "program": "dft", "energy_above_hull_meV_per_atom": 27, "band_gap_eV": 4.54, "band_gap_with_spin_orbit_eV": 4.49, "magnetic_order": "none"}, "notes_on_the_results": {"notes": ["With 2% less and more volume (steps of 0.02 in ln V), and the shape and atoms relaxed, the pressure changes by +0.19 and −0.17 GPa, which is a bulk modulus of 9.0 GPa. Each 1% of volume changes a by 0.17%, b by 0.19% and c by 0.62%, and the angles too.", "The r²SCAN gap changes by −20 meV when squeezed and by +19 meV when stretched, so dE/d ln V is 0.99 eV and dE/dP is −110.2 meV per GPa.", "The least direct gap changes by −5 meV when squeezed and by +5 meV when stretched, so its dE/d ln V is 0.26 eV and its dE/dP is −28.8 meV per GPa.", "A slope of under 1 eV in the volume is within the method's error, so even its sign is unsure.", "The remaining notes are on the crystal's structure and ground state.", "An estimate puts this formula's other structure higher. It rests on a stored DFT result in the DFT code's r²SCAN+rVV10, shifted by a fit to the scale of the DFT code's r²SCAN. Only the shift depends on a structure that a learned potential relaxed."]}, "run_times": {"this_property": ["r²SCAN relaxation in a fixed cell, 9 runs (18 atoms, 120 k-points): from 10 s (1 step) to 25 s (5 steps) on 16 vCPUs (AMD EPYC), summing to 2.4 min.", "r²SCAN single point with band energies, 3 runs (18 atoms): from 9 s (36 k-points, bands at 57 k-points) to 11 s (24 k-points, bands at 59 k-points) on 16 vCPUs (AMD EPYC), summing to 31 s.", "Together these used 47 vCPU-minutes."]}}